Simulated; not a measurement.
{"formula": "CuZnAl2", "space_group": "R-3m", "property": "electric field gradients and quadrupole couplings", "method": {"name": "r²SCAN", "program": "dft", "known_error": "In our tests on 74 crystals, 83 quadrupole couplings of various elements lay typically 10% from the measured ones, and within 25% four times in five, though small ones can be far off."}, "notes": ["The gradients are for atoms at rest. Vzz is the tensor's principal value of largest size. A coupling is the size of eQVzz/h, for the isotope's tabulated quadrupole moment Q (Stone, IAEA, INDC(NDS)-0833, 2021)."], "caution": "Some of these results are doubtful; see the notes after them.", "structure": {"cell": {"a": 2.832, "c": 24.777}, "sites": [["Cu", "3a", 0, 0, 0], ["Zn", "3b", 0, 0, 0.5], ["Al", "6c", 0, 0, 0.2541]], "relaxed_in": "r²SCAN", "starting_structure": "a calculated one from the Alexandria database"}, "values": {"sites": {"Cu": {"Vzz_1e21_V_per_m2": -1.27, "asymmetry": 0.0, "Vzz_axis": "along c", "isotope": "63Cu", "quadrupole_coupling_size_MHz": 6.75, "highest_NQR_line_MHz": 3.37}, "Zn": {"Vzz_1e21_V_per_m2": -4.29, "asymmetry": 0.0, "isotope": "67Zn", "quadrupole_coupling_size_MHz": 12.7, "highest_NQR_line_MHz": 3.8}, "Al": {"Vzz_1e21_V_per_m2": -1.0, "asymmetry": 0.0, "isotope": "27Al", "quadrupole_coupling_size_MHz": 3.54, "highest_NQR_line_MHz": 1.06}}}, "ground_state": {"method": "r²SCAN", "program": "dft", "energy_above_hull_meV_per_atom": 107, "magnetic_order": "none"}, "notes_on_the_results": {"notes": ["By Löwdin's projections, Cu's d orbitals hold 9.73 electrons, and dxy + dx²−y² − (dxz + dyz)/2 − dz² is +0.05, with z along the axis of Vzz. These counts move charge from anions to cations, so they compare only between sites with like neighbours, and to about 0.03 electron. A positive imbalance makes Vzz more positive, but uneven p orbitals, which aren't counted, often outweigh it.", "At Zn and Al, a coarser mesh of k-points may change the gradient by up to a quarter, or by 0.04 × 10²¹ V/m² where it is small."]}, "run_times": {"this_property": ["r²SCAN single point with electric field gradients, 2 runs (4 atoms): 7 s (8,192 k-points) and 15 s (21,296 k-points) on 16 vCPUs (AMD EPYC).", "r²SCAN single point (4 atoms, 4,563 k-points): 15 s on 4 vCPUs (AMD EPYC).", "Together these used 6.9 vCPU-minutes."]}}